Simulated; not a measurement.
{"material": "amorphous SiO₂/largely crystalline HfO₂ with an oxide layer of 50% In and 50% Sr", "family": "dipole layers between amorphous silica and largely crystalline hafnia", "design": {"dopant": "Sr", "codopant": "In", "share": 50}, "added_cations_1e14_per_cm2": {"In": 3.63, "Sr": 3.63}, "method": "Learned potentials made this structure. NEP89 quenched the two films, and PET-MAD relaxed them, and then, with every mass set to 25 u, melted the middle of the stack at 5000 K, held it at 3200 K for 4.5 ps, cooled it to 1400 K in 9 ps and then to 100 K, and relaxed it. r²SCAN at 500 eV (PAW, Γ point, dipole correction) then relaxed it for up to 12 steps, towards 0.12 eV/Å. Atoms tagged 0 stayed where the potentials put them, and those tagged 2 moved as one body. The undoped stacks' and crystalline oxides' values were calculated beforehand in the DFT code, with the same PAW files. A threshold shift is the vacuum step of a blank, which is the same stack with a layer of HfO₂, less this stack's.", "check_against_measurements": "This method missed its check: for six elements, differences between mean shifts were 0.32 V off, where 0.25 was allowed and predicting no change gives 0.44. That supports a large change's direction, and not its size. The other quantities are unchecked. No measured shift was compared for In. Measured with Sr alone, in other stacks: the most negative of five caps of unknown dose (Kirsch et al., Applied Physics Letters, 2008), whose shifts were 0.25 to 0.6 V in size (Sivasubramani et al., VLSI Symposium 2007).", "limits": "There is no silicon channel, gate metal or fixed charge, and the layer was put at the interface by hand. The potentials have no explicit long-range electrostatics. PET-MAD's energies favour large dipoles more than r²SCAN's do, so it probably exaggerates differences between layers. The slab's free faces can set its gap. The melt's height is fixed by an assumed volume for each oxide, which the added thickness mostly repeats.", "note": "This is one small glass. Its step scatters from glass to glass by 0.6 to 1.2 V, depending on the layer, so only the mean of many is a prediction. A state's shares are as the DFT code divides it among the atoms, and another division would give other shares.", "zero_of_the_shifts": "The blank only adds HfO₂ to HfO₂, which should shift nothing, yet its vacuum step lies 0.26 ± 0.05 V from that of the stack with no layer, for an unknown cause. So the zero of these shifts is unsure by about that much, and those from the blank were mostly more negative than the measured ones.", "threshold_shift_of_all_cells_V": {"mean": -0.814, "standard_error": 0.07, "cells": 127, "mean_from_the_stack_with_no_layer": -0.549}, "r2SCAN": {"vacuum_step_hafnia_less_silica_eV": -0.761, "slab_gap_eV": 3.782, "highest_filled_state_shares": {"O": 0.95, "Si": 0.0, "Hf": 0.05, "In": 0.0, "Sr": 0.0}, "lowest_empty_state_shares": {"O": 0.61, "Si": 0.06, "Hf": 0.05, "In": 0.24, "Sr": 0.05}, "threshold_shift_V": -1.097, "largest_force_left_eV_per_angstrom": 0.086, "dopants": {"In": {"effective_coordination_number": 5.29, "oxygen_bond_angstrom": 2.137, "share_of_its_oxygens_on_Si": 0.37, "share_of_its_oxygens_on_Hf": 0.63}, "Sr": {"effective_coordination_number": 5.04, "oxygen_bond_angstrom": 2.505, "share_of_its_oxygens_on_Si": 0.45, "share_of_its_oxygens_on_Hf": 0.65}}, "Si_O_Si_bridges": 43, "oxygens_on_one_Si": 10, "O_O_bonds": 0}, "structure_from_the_learned_potentials": {"cell_angstrom": [10.5, 10.5, 29.0], "elements": "O O Si O Si O O O O O Si Si O O O O O O O Si O O Si O O O O O Si O O O O Si O Si O Si O O Si O O O Si O O O Si O Si Si Si Si Si O O O O O O O O O Si Si Si Si O Si O Si Hf O O O Hf Hf O O O O O O Hf Hf O O O O O O O O O O O O O O O Hf Hf O O Hf Hf O O Hf Hf O O O Hf O O Hf Hf Hf O Hf O O O O O Hf O O Hf Hf O Hf O O O O Hf Hf O O Hf Hf In O In O In Sr In O O Sr O O O O O Sr Sr O", "tags": "000100110111100000111011001101010000010101100100101111111100111110000000112212212121222121111221222222112111122221221122112121122211211112121112111111111111111111", "positions_angstrom": [[3.497, 2.172, 6.24], [4.709, 10.22, 8.567], [0.591, 2.062, 8.602], [7.418, 2.546, 9.296], [2.102, 1.363, 6.25], [1.678, 7.81, 5.142], [0.916, 2.17, 10.176], [3.013, 3.782, 10.877], [9.574, 1.588, 8.258], [8.733, 0.501, 10.448], [6.892, 4.0, 9.702], [9.27, 5.29, 11.392], [5.672, 3.959, 10.761], [1.025, 2.388, 5.585], [9.637, 4.157, 6.333], [4.038, 8.484, 5.794], [7.383, 0.137, 8.209], [5.687, 0.768, 6.4], [6.258, 7.588, 12.259], [4.305, 4.618, 11.359], [10.144, 6.286, 10.406], [10.448, 8.305, 8.875], [4.598, 1.017, 9.585], [8.12, 4.705, 10.445], [1.365, 6.654, 7.523], [8.922, 6.267, 7.954], [7.969, 7.625, 9.996], [2.265, 7.742, 9.819], [2.509, 8.99, 5.9], [8.559, 8.964, 12.121], [2.26, 10.498, 5.375], [3.262, 1.221, 10.474], [4.19, 7.248, 8.171], [8.236, 1.189, 9.077], [9.948, 6.637, 5.608], [6.011, 10.142, 7.542], [7.526, 5.428, 5.914], [3.857, 7.372, 9.772], [5.747, 3.474, 6.315], [5.211, 9.882, 12.842], [4.978, 2.168, 6.855], [1.412, 1.552, 16.144], [10.102, 4.222, 12.146], [4.911, 2.234, 8.498], [9.001, 5.64, 6.462], [8.482, 6.404, 12.368], [5.216, 6.1, 6.275], [1.629, 1.094, 7.799], [2.234, 2.363, 11.142], [0.963, 3.523, 7.962], [4.789, 8.417, 12.317], [9.358, 7.129, 9.239], [5.87, 0.767, 12.277], [2.583, 2.673, 16.162], [7.755, 7.67, 11.613], [4.18, 6.025, 10.557], [4.387, 4.865, 12.993], [1.847, 2.351, 12.696], [6.573, 4.87, 8.368], [2.074, 9.091, 7.453], [7.452, 0.771, 12.73], [5.811, 0.775, 10.646], [10.118, 0.307, 12.794], [3.691, 7.735, 13.274], [8.764, 0.116, 12.01], [6.244, 4.941, 6.761], [4.938, 7.596, 6.803], [1.471, 7.997, 8.448], [6.199, 8.6, 7.075], [1.042, 6.544, 5.924], [1.518, 5.007, 5.64], [0.704, 3.779, 6.36], [8.376, 1.148, 18.422], [10.157, 7.486, 17.97], [6.449, 6.573, 22.042], [9.949, 4.05, 21.852], [4.791, 6.212, 18.026], [8.198, 5.457, 22.334], [8.194, 9.337, 23.788], [8.303, 10.453, 20.208], [6.449, 4.048, 21.851], [8.197, 5.162, 20.231], [2.948, 6.572, 22.044], [7.741, 2.104, 16.772], [4.698, 5.458, 22.334], [1.197, 0.21, 22.32], [8.202, 6.898, 23.854], [8.009, 2.652, 19.721], [9.948, 1.329, 22.034], [4.803, 2.717, 19.574], [8.328, 7.966, 19.844], [9.434, 4.782, 17.936], [6.215, 7.578, 18.459], [4.696, 9.338, 23.792], [4.698, 6.897, 23.858], [1.71, 6.832, 16.549], [6.445, 9.301, 21.839], [4.696, 4.084, 23.804], [9.948, 6.575, 22.032], [4.696, 1.642, 23.849], [9.948, 9.304, 21.837], [6.449, 8.047, 23.425], [3.048, 3.766, 19.676], [2.717, 2.699, 17.826], [2.948, 9.298, 21.838], [8.358, 3.955, 16.227], [9.916, 3.816, 19.668], [10.034, 2.381, 18.196], [1.233, 8.021, 19.964], [1.197, 5.458, 22.333], [9.948, 8.045, 23.42], [1.199, 4.084, 23.805], [1.198, 1.641, 23.851], [1.153, 0.024, 20.168], [2.948, 8.047, 23.425], [2.947, 1.324, 22.033], [8.484, 6.211, 15.983], [10.332, 7.095, 15.829], [9.948, 2.791, 23.432], [6.448, 2.79, 23.431], [1.313, 2.689, 19.921], [1.561, 6.608, 18.564], [8.197, 4.084, 23.807], [9.756, 3.378, 15.045], [2.946, 4.048, 21.849], [10.233, 8.767, 14.948], [4.763, 10.067, 20.115], [4.696, 0.208, 22.319], [1.193, 6.896, 23.855], [6.448, 1.325, 22.036], [6.416, 3.93, 19.795], [2.899, 9.3, 19.722], [8.198, 1.642, 23.853], [1.214, 1.264, 18.402], [6.813, 10.359, 18.121], [4.62, 6.282, 16.021], [1.046, 5.23, 20.032], [1.196, 9.336, 23.791], [10.003, 9.044, 19.656], [8.198, 0.211, 22.319], [2.752, 10.427, 18.127], [3.018, 5.152, 18.235], [6.634, 9.165, 19.683], [2.948, 2.79, 23.429], [0.796, 3.887, 13.734], [5.085, 2.005, 12.824], [8.178, 6.435, 18.41], [6.471, 4.902, 18.005], [5.085, 3.32, 14.294], [9.883, 0.769, 15.16], [2.912, 6.222, 14.849], [2.291, 4.039, 15.291], [3.415, 7.624, 18.729], [0.677, 8.487, 12.746], [4.089, 2.233, 15.712], [0.916, 6.218, 14.112], [4.466, 8.539, 10.721], [6.797, 4.167, 14.967], [10.001, 10.37, 18.07], [6.546, 6.445, 14.518], [4.824, 1.1, 17.733], [4.759, 5.272, 20.16]]}, "structure_after_r2SCAN": {"cell_angstrom": [10.5, 10.5, 29.0], "elements": "O O Si O Si O O O O O Si Si O O O O O O O Si O O Si O O O O O Si O O O O Si O Si O Si O O Si O O O Si O O O Si O Si Si Si Si Si O O O O O O O O O Si Si Si Si O Si O Si Hf O O O Hf Hf O O O O O O Hf Hf O O O O O O O O O O O O O O O Hf Hf O O Hf Hf O O Hf Hf O O O Hf O O Hf Hf Hf O Hf O O O O O Hf O O Hf Hf O Hf O O O O Hf Hf O O Hf Hf In O In O In Sr In O O Sr O O O O O Sr Sr O", "tags": "000100110111100000111011001101010000010101100100101111111100111110000000112212212121222121111221222222112111122221221122112121122211211112121112111111111111111111", "positions_angstrom": [[3.497, 2.172, 6.24], [4.709, 10.22, 8.567], [0.591, 2.062, 8.602], [7.439, 2.547, 9.3], [2.102, 1.363, 6.25], [1.678, 7.81, 5.142], [0.974, 2.146, 10.164], [3.057, 3.722, 10.965], [9.574, 1.588, 8.258], [8.764, 0.368, 10.343], [6.96, 4.016, 9.688], [9.41, 5.239, 11.357], [5.721, 3.998, 10.712], [1.025, 2.388, 5.585], [9.637, 4.157, 6.333], [4.038, 8.484, 5.794], [7.383, 0.137, 8.209], [5.687, 0.768, 6.4], [6.342, 7.465, 12.224], [4.352, 4.62, 11.309], [10.229, 6.257, 10.337], [10.448, 8.305, 8.875], [4.657, 1.008, 9.586], [8.22, 4.656, 10.445], [1.365, 6.654, 7.523], [8.922, 6.267, 7.954], [8.01, 7.599, 9.968], [2.299, 7.807, 9.824], [2.509, 8.99, 5.9], [8.524, 8.907, 12.164], [2.26, 10.498, 5.375], [3.329, 1.163, 10.492], [4.19, 7.248, 8.171], [8.236, 1.189, 9.077], [9.948, 6.637, 5.608], [6.011, 10.142, 7.542], [7.526, 5.428, 5.914], [3.89, 7.384, 9.757], [5.747, 3.474, 6.315], [5.473, 9.873, 12.761], [4.978, 2.168, 6.855], [2.382, 1.486, 15.798], [10.336, 4.251, 12.106], [4.911, 2.234, 8.498], [9.001, 5.64, 6.462], [8.623, 6.369, 12.308], [5.216, 6.1, 6.275], [1.629, 1.094, 7.799], [2.285, 2.281, 11.141], [0.963, 3.523, 7.962], [4.977, 8.426, 12.239], [9.39, 7.111, 9.222], [6.117, 0.785, 12.216], [3.41, 2.732, 15.852], [7.828, 7.605, 11.576], [4.091, 5.999, 10.504], [4.587, 4.906, 12.904], [1.898, 2.185, 12.693], [6.573, 4.87, 8.368], [2.074, 9.091, 7.453], [7.713, 0.795, 12.631], [5.912, 0.77, 10.592], [10.434, 0.027, 12.374], [3.794, 7.798, 13.109], [8.94, -0.013, 11.89], [6.244, 4.941, 6.761], [4.938, 7.596, 6.803], [1.471, 7.997, 8.448], [6.199, 8.6, 7.075], [1.042, 6.544, 5.924], [1.518, 5.007, 5.64], [0.704, 3.779, 6.36], [9.275, 1.16, 18.086], [11.068, 7.5, 17.682], [7.406, 6.566, 21.627], [10.906, 4.043, 21.437], [5.686, 6.178, 17.7], [9.156, 5.451, 21.919], [9.151, 9.33, 23.373], [9.22, 10.462, 19.791], [7.406, 4.042, 21.435], [9.124, 5.154, 19.833], [3.905, 6.566, 21.628], [8.183, 2.368, 16.848], [5.655, 5.452, 21.919], [2.154, 0.204, 21.905], [9.158, 6.891, 23.439], [9.014, 2.626, 19.479], [10.904, 1.323, 21.619], [5.717, 2.714, 19.176], [9.235, 7.983, 19.504], [10.353, 4.778, 17.573], [7.123, 7.589, 18.027], [5.653, 9.331, 23.376], [5.655, 6.89, 23.442], [2.542, 6.876, 16.188], [7.402, 9.294, 21.423], [5.653, 4.077, 23.388], [10.905, 6.569, 21.617], [5.653, 1.635, 23.433], [10.906, 9.297, 21.421], [7.406, 8.041, 23.009], [3.932, 3.742, 19.295], [3.552, 2.705, 17.503], [3.905, 9.292, 21.422], [8.987, 4.022, 16.042], [10.85, 3.777, 19.281], [10.913, 2.352, 17.778], [2.187, 8.025, 19.586], [2.154, 5.451, 21.918], [10.906, 8.039, 23.004], [2.156, 4.077, 23.39], [2.154, 1.635, 23.436], [2.094, 0.007, 19.759], [3.905, 8.04, 23.01], [3.904, 1.318, 21.617], [9.29, 6.278, 15.8], [11.125, 7.138, 15.573], [10.905, 2.785, 23.017], [7.405, 2.784, 23.015], [2.194, 2.654, 19.552], [2.488, 6.605, 18.207], [9.154, 4.077, 23.391], [10.306, 3.168, 14.909], [3.903, 4.042, 21.434], [10.956, 8.747, 14.602], [5.716, 10.076, 19.689], [5.653, 0.202, 21.903], [2.15, 6.89, 23.439], [7.404, 1.318, 21.621], [7.372, 3.855, 19.377], [3.85, 9.304, 19.308], [9.154, 1.635, 23.437], [2.107, 1.218, 18.009], [7.786, 10.304, 17.66], [5.385, 6.224, 15.693], [2.011, 5.21, 19.657], [2.154, 9.33, 23.375], [10.941, 9.032, 19.271], [9.155, 0.205, 21.904], [3.697, 10.431, 17.726], [3.916, 5.139, 17.857], [7.556, 9.165, 19.254], [3.905, 2.784, 23.013], [1.196, 3.984, 13.64], [5.399, 2.064, 12.768], [9.098, 6.446, 18.107], [7.42, 4.927, 17.614], [5.889, 3.568, 14.001], [11.026, 0.77, 14.56], [3.596, 6.115, 14.548], [2.874, 4.051, 15.054], [4.342, 7.616, 18.332], [1.139, 8.218, 12.36], [4.967, 2.501, 15.464], [1.416, 6.123, 13.882], [4.624, 8.516, 10.643], [7.589, 4.424, 14.604], [10.909, 10.35, 17.688], [7.381, 6.825, 14.582], [5.795, 1.142, 17.301], [5.732, 5.258, 19.732]]}, "run_times": ["melt and quench of 2 cells with the learned potential PET-MAD, 64 runs (162 atoms): 3,182 to 5,678 s each on 4 vCPUs (AMD EPYC, Intel Xeon).", "r²SCAN relaxation, 128 runs (162 atoms): 132 to 921 s each on 16 vCPUs (AMD EPYC, Intel Xeon).", "HSE06 single point, 4 runs (162 atoms): 503 to 770 s each on 16 vCPUs (AMD EPYC)."]}